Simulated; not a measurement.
{"material": "ZrTi2Ga4", "space_group": "I4/mmm (139)", "method": "Plane-wave PAW DFT in our DFT code, on a perfect, fully ordered crystal, which may really be disordered, or stable only at another pressure or temperature. The main method, r²SCAN, relaxed it at 0 K within its space group, and searched its primitive cell for a lower electronic or magnetic state. Its Fermi surface is in r²SCAN, PBEsol, LAK (the meta-GGA of Lebeda, Aschebrock and Kümmel), HSE06 and r²SCAN with spin–orbit coupling, all from that structure and any moments, with no further search. Spin–orbit coupling is left out unless it's named. The interpolated bands were cut into sheets at a row of energies, for a thermal mean at 295 K, and Chambers's formula was summed over the electrons' semiclassical orbits on them, without magnetic breakdown. Except in any section on phonons, the scattering isn't calculated. Every state is assumed to have either the same mean free path λ or the same relaxation time, whose size then cancels from the weak-field Hall coefficient.", "definitions": "The Hall tensor R is that of E = (R B) × J, and is negative for electrons. Its mean is a third of its trace. The Hall density is 1/|eR|, from that mean, and counts the carriers only for a single round pocket. ρλ is the resistivity times an equal path, and its mean is that of the mean conductivity. The Hall mobility is the size of the mean R over the mean resistivity, so in an anisotropic metal it mixes directions. It's left out where the anisotropy is extreme, or puts it above the mobility for every choice of axes. The ballistic conductance is per area of the named plane. x lies along a, y in the plane of a and b, and z at right angles to both.", "tests": "Our tests, as shares of a Hall tensor's largest component (or of 0.5e-10 m³/C, if that is more), for assumed scattering: in the main method, finer meshes and sheets moved about 4,000 metals' tensors at 0 K by a median 0.3%, about one in 100 by over 10%, and the worst by 56%. Our own sum over the triangles stands in for the orbits where the usual sheets failed, where ρλ differs over tenfold between directions, or where the tensors at 0 and 295 K lie very far apart. In PBEsol, VASP with BoltzTraP2 repeated 131 cells of up to 8 atoms within a median 2.5% for equal paths and 5% for equal times, though a tenth were over about 20% off, and the worst 73%. The finer settings moved the mean transverse magnetoresistance at 100 T nm by a median 0.3% of itself and up to 20%, where it's over 0.001%. HSE06's k-mesh is twice as coarse as the others', and neither it nor the phonons' meshes were tested.", "lab_check": "Our Hall coefficients missed their lab check, which was fixed beforehand for equal paths. In 15 nonmagnetic compounds at room temperature, two of them silicides and none an aluminide, the main method's differed from the measured ones by a median 59%, with one sign wrong, and 5 of 14 elements' signs were wrong too. For equal times the compounds' differed by 57%, with no sign wrong. With the phonons' own scattering they differed by 39%, with no sign wrong, in the 14 that gave a value. Most of the measurements are of films or were read off figures, and three doubtful ones were left out. Other studies of three of our worst misses, which we looked for only afterwards, differ from those used by up to tenfold and lie nearer to ours, so these figures may overstate our errors up to twofold.", "doubts": ["Some of these results are doubtful; see the notes after them."], "with_the_phonons'_scattering": {"method": "The linearised Boltzmann equation was solved at 295 K, at each functional's own 0 K lattice and without spin–orbit coupling, with harmonic phonons and their couplings from density-functional perturbation theory. It leaves out thermal expansion, anharmonicity, defects and all other scattering. The mean free path is ρλ over the resistivity, averaged over three axes.", "by_method": {"r²SCAN": {"Hall_coefficient_1e-10_m3_C": {"field along a": 3.38, "field along c": 5.75, "mean": 4.17}, "resistivity_uohm_cm": {"along a": 49.4, "along c": 22.2, "mean": 35.0}, "mean_free_path_nm": 3.79, "Hall_mobility_cm2_V_s": 12.0, "cell_lengths_A": [6.524, 6.524, 5.44]}}, "the_resistivity's_lab_check": "This method missed its lab check. At room temperature the main method differed from the measured phonon-limited resistivities of 10 compounds by a factor of 1.6 on average (7 too low). Studies of one compound can differ by 70%. It differed from 16 less certain values, most of which include defects' resistance, by a factor of 1.9 on average (15 too low)."}, "Hall_coefficient_at_295_K_for_assumed_scattering_1e-10_m3_C": {"r²SCAN": {"equal_mean_free_paths": {"field along a": 3.07, "field along c": 1.42, "mean": 2.52}, "equal_relaxation_times": {"field along a": 3.13, "field along c": 4.16, "mean": 3.47}}, "PBEsol": {"equal_mean_free_paths": {"field along a": 3.1, "field along c": 1.44, "mean": 2.54}, "equal_relaxation_times": {"field along a": 2.8, "field along c": 3.6, "mean": 3.06}}, "LAK": {"equal_mean_free_paths": {"field along a": 3.02, "field along c": 1.49, "mean": 2.51}, "equal_relaxation_times": {"field along a": 3.07, "field along c": 3.97, "mean": 3.37}}, "HSE06": {"equal_mean_free_paths": {"field along a": 3.1, "field along c": 2.9, "mean": 3.03}, "equal_relaxation_times": {"field along a": 3.1, "field along c": 5.3, "mean": 3.83}}, "r²SCAN with spin–orbit coupling": {"equal_mean_free_paths": {"field along a": 3.07, "field along c": 1.41, "mean": 2.52}, "equal_relaxation_times": {"field along a": 3.12, "field along c": 4.13, "mean": 3.46}}}, "its_mean_for_equal_paths": {"sign": "All 5 methods with a value have it positive, though they share that assumption.", "range_across_methods_1e-10_m3_C": 0.52, "as_percent_of_their_mean_size": 20.0}, "from_that_mean": {"r²SCAN": {"sign": "as of holes", "Hall_density_1e22_per_cm3": 2.48, "Hall_density_per_atom": 0.41, "Hall_mobility_for_each_nm_of_path_cm2_V_s": 1.88}, "PBEsol": {"sign": "as of holes", "Hall_density_1e22_per_cm3": 2.45, "Hall_density_per_atom": 0.406, "Hall_mobility_for_each_nm_of_path_cm2_V_s": 1.93}, "LAK": {"sign": "as of holes", "Hall_density_1e22_per_cm3": 2.48, "Hall_density_per_atom": 0.411, "Hall_mobility_for_each_nm_of_path_cm2_V_s": 1.87}, "HSE06": {"sign": "as of holes", "Hall_density_1e22_per_cm3": 2.06, "Hall_density_per_atom": 0.341, "Hall_mobility_for_each_nm_of_path_cm2_V_s": 2.19}, "r²SCAN with spin–orbit coupling": {"sign": "as of holes", "Hall_density_1e22_per_cm3": 2.48, "Hall_density_per_atom": 0.41, "Hall_mobility_for_each_nm_of_path_cm2_V_s": 1.87}}, "by_band_in_r²SCAN_for_equal_paths": {"about": "The bands near the Fermi level, upwards in energy, but for those with next to no part. Two that a screw axis sticks together on a face of the zone count as one.", "bands": [{"percent_of_the_conductivity": 6.2, "part_of_the_mean_Hall_coefficient_1e-10_m3_C": 0.877}, {"percent_of_the_conductivity": 21.3, "part_of_the_mean_Hall_coefficient_1e-10_m3_C": 1.48}, {"percent_of_the_conductivity": 36.9, "part_of_the_mean_Hall_coefficient_1e-10_m3_C": 1.07}, {"percent_of_the_conductivity": 35.6, "part_of_the_mean_Hall_coefficient_1e-10_m3_C": -0.914}]}, "magnetoresistance": {"about": "The rise of the resistivity in a field, in % and to no finer than 0.001, for equal paths. It depends only on the field times the path. A mean is over fields and currents along x, y and z. These values have no lab check.", "transverse_mean": {"r²SCAN": {"100 T nm": 0.9, "1000 T nm": 33.0}, "PBEsol": {"100 T nm": 1.1, "1000 T nm": 36.0}, "LAK": {"100 T nm": 0.85, "1000 T nm": 32.0}, "HSE06": {"100 T nm": 0.81, "1000 T nm": 29.0}, "r²SCAN with spin–orbit coupling": {"100 T nm": 0.88, "1000 T nm": 33.0}}, "longitudinal_mean": {"r²SCAN": {"100 T nm": 0.34, "1000 T nm": 9.6}, "PBEsol": {"100 T nm": 0.54, "1000 T nm": 12.0}, "LAK": {"100 T nm": 0.31, "1000 T nm": 9.3}, "HSE06": {"100 T nm": 0.25, "1000 T nm": 8.2}, "r²SCAN with spin–orbit coupling": {"100 T nm": 0.33, "1000 T nm": 9.6}}, "in_r²SCAN_at_100_T_nm": {"field along x": {"current along x": 0.45, "current along y": 1.2, "current along z": 0.89}, "field along y": {"current along x": 1.2, "current along y": 0.45, "current along z": 0.89}, "field along z": {"current along x": 0.61, "current along y": 0.61, "current along z": 0.11}}}, "Fermi_surface": {"r²SCAN": {"rho_lambda_1e-16_ohm_m2": {"along a": 18.3, "along c": 8.76, "mean": 13.4}, "mean_speed_1e5_m_s": 4.24, "ballistic_conductance_1e15_S_m2": {"(001)": 0.743, "(100)": 0.469, "(110)": 0.444, "(101)": 0.628, "(111)": 0.585}}, "PBEsol": {"rho_lambda_1e-16_ohm_m2": {"along a": 17.7, "along c": 8.77, "mean": 13.2}, "mean_speed_1e5_m_s": 3.83, "ballistic_conductance_1e15_S_m2": {"(001)": 0.743, "(100)": 0.48, "(110)": 0.457, "(101)": 0.634, "(111)": 0.595}}, "LAK": {"rho_lambda_1e-16_ohm_m2": {"along a": 18.3, "along c": 8.78, "mean": 13.4}, "mean_speed_1e5_m_s": 4.43, "ballistic_conductance_1e15_S_m2": {"(001)": 0.744, "(100)": 0.47, "(110)": 0.447, "(101)": 0.627, "(111)": 0.585}}, "HSE06": {"rho_lambda_1e-16_ohm_m2": {"along a": 19.6, "along c": 8.72, "mean": 13.8}, "mean_speed_1e5_m_s": 5.34, "ballistic_conductance_1e15_S_m2": {"(001)": 0.74, "(100)": 0.446, "(110)": 0.422, "(101)": 0.616, "(111)": 0.57}}, "r²SCAN with spin–orbit coupling": {"rho_lambda_1e-16_ohm_m2": {"along a": 18.3, "along c": 8.77, "mean": 13.4}, "mean_speed_1e5_m_s": 4.24, "ballistic_conductance_1e15_S_m2": {"(001)": 0.742, "(100)": 0.469, "(110)": 0.444, "(101)": 0.627, "(111)": 0.585}}}, "at_0_K": {"Hall_coefficient_1e-10_m3_C": {"r²SCAN": {"equal_mean_free_paths": {"field along a": 3.13, "field along c": 1.24, "mean": 2.5}, "equal_relaxation_times": {"field along a": 3.12, "field along c": 4.05, "mean": 3.43}}}, "largest_change_of_a_component_with_finer_meshes_and_sheets_in_r²SCAN": {"equal_mean_free_paths": {"1e-10_m3_C": 0.005, "percent_of_the_largest_component": 0.2}, "equal_relaxation_times": {"1e-10_m3_C": 0.004, "percent_of_the_largest_component": 0.1}}}, "copper_calculated_likewise": {"Hall_coefficient_at_295_K_1e-10_m3_C": {"with_the_phonons'_scattering": {"r²SCAN": -0.399, "PBEsol": -0.389, "RPBE": -0.477}, "equal_mean_free_paths": {"r²SCAN": -0.357, "PBEsol": -0.358, "LAK": -0.35, "HSE06": -0.375}, "equal_relaxation_times": {"r²SCAN": -0.452, "PBEsol": -0.453, "LAK": -0.444, "HSE06": -0.472}}, "transverse_magnetoresistance_at_100_T_nm_percent": {"r²SCAN": 0.027, "PBEsol": 0.027, "LAK": 0.027, "HSE06": 0.028}}, "structure_in_r²SCAN": {"conventional_cell": {"lengths_A": [6.5245, 6.5245, 5.4403], "angles_deg": [90.0, 90.0, 90.0]}, "primitive_vectors_A": [[-3.2622, 3.2622, 2.7202], [3.2622, -3.2622, 2.7202], [3.2622, 3.2622, -2.7202]], "fractional_sites": [["Zr", 0.0, 0.0, 0.0], ["Ti", 0.75, 0.25, 0.5], ["Ti", 0.25, 0.75, 0.5], ["Ga", 0.305, 0.305, 0.6099], ["Ga", 0.695, 0.695, 0.3901], ["Ga", 0.305, 0.695, 0.0], ["Ga", 0.695, 0.305, 0.0]]}, "notes_on_the_results": {"doubts": ["In HSE06 the program warned of a possible lower state, with a gap or unpaired spins, though true metals can get that warning too. None was searched for.", "In r²SCAN its ρλ differs 2.1-fold between directions, so a polycrystal's Hall coefficient can lie far from this mean."]}, "run_times": ["r²SCAN relaxation of the crystal, with a search for lower electronic states, in our DFT code (7 atoms): 663 s on 32 vCPUs (Intel Xeon).", "r²SCAN Fermi sheets at 295 K, with their orbits in a magnetic field, in our DFT code (7 atoms): 181 s on 16 vCPUs (AMD EPYC).", "r²SCAN Fermi sheets at 0 K, with their orbits in a magnetic field, in our DFT code, 2 runs (7 atoms): 40 to 50 s each on 16 vCPUs (AMD EPYC 9755, Intel Xeon).", "PBEsol Fermi sheets at 295 K, with their orbits in a magnetic field, in our DFT code (7 atoms): 133 s on 16 vCPUs (AMD EPYC).", "LAK Fermi sheets at 295 K, with their orbits in a magnetic field, in our DFT code (7 atoms): 112 s on 16 vCPUs (AMD EPYC).", "HSE06 Fermi sheets at 295 K, with their orbits in a magnetic field, in our DFT code (7 atoms): 81 s on 16 vCPUs (AMD EPYC).", "r²SCAN with spin–orbit coupling Fermi sheets at 295 K, with their orbits in a magnetic field, in our DFT code (7 atoms): 116 s on 16 vCPUs (AMD EPYC).", "r²SCAN phonons and their Hall coefficient, in our DFT code (7 atoms): 4,162 s on 32 vCPUs (Intel Xeon)."]}